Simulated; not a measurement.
{"formula": "Y2Si2O7", "space_group": "P2_1/m", "property": "shifts of the vibrations at Γ with pressure", "method": {"name": "harmonic modes at Γ, from force constants by perturbation theory in r²SCAN, in cells with 2% less and more volume, with the shape and atoms relaxed", "program": "The DFT code, with our own scripts for the modes and their slopes", "known_error": "In our tests on 14 insulators without moments, half of 62 measured slopes, all under 10 cm⁻¹ per GPa, were met within 0.4, and nine in ten within 1.1."}, "notes": ["A Grüneisen parameter is −d ln ν/d ln V, and a slope is that times the frequency over the bulk modulus, both at zero pressure and 0 K.", "In our tests, two codes' Grüneisen parameters differed by up to 0.15 for lines above 170 cm⁻¹, and mostly by up to 0.4 for those from 90 to 150, and none under 90 was compared. For a line near 90 cm⁻¹ that pressure softens fast, they were −5.9 and −4.4.", "Polar modes are taken at their transverse frequencies.", "The cell's angles change too, so the axes' changes needn't add up to the volume's.", "The remaining notes are on the crystal's structure and ground state.", "A real form can lie above another if it is made at high pressure or temperature. DFT can also misrank two forms, as r²SCAN puts rutile above anatase, and hcp Co above bcc.", "The gap in r²SCAN is typically 20 to 30% too narrow, by our tests."], "caution": "The crystal's structure or ground state is in some doubt; see the notes after the results.", "structure": {"cell": {"a": 5.039, "b": 8.074, "c": 7.342, "beta": 108.82}, "sites": [["Y", "4f", 0.2296, 0.0079, 0.2521], ["Si", "2e", 0.1532, 0.25, 0.5732], ["Si", "2e", 0.7131, 0.25, 0.1326], ["O", "2e", 0.4279, 0.25, 0.1856], ["O", "2e", 0.9288, 0.25, 0.6872], ["O", "2e", 0.9897, 0.25, 0.3354], ["O", "4f", 0.2173, 0.5847, 0.9663], ["O", "4f", 0.3305, 0.0805, 0.5934]], "relaxed_in": "r²SCAN", "starting_structure": "a calculated one from the Materials Project"}, "values": {"highest_mode_slope_cm-1_per_GPa": 4.9, "highest_mode_gruneisen_parameter": 0.53, "least_gruneisen_parameter_of_modes_from_50_cm-1": -0.5, "modes": [{"frequency_cm-1": 108, "symmetry": "Bg", "allowed_in": "Raman", "gruneisen_parameter": 0.3, "slope_cm-1_per_GPa": 0.3, "kinetic_energy_and_motion": "Y 86%"}, {"frequency_cm-1": 111, "symmetry": "Au", "allowed_in": "infrared", "gruneisen_parameter": -0.5, "slope_cm-1_per_GPa": -0.5, "kinetic_energy_and_motion": "Y 76%, O 22%"}, {"frequency_cm-1": 128, "symmetry": "Ag", "allowed_in": "Raman", "gruneisen_parameter": 0.5, "slope_cm-1_per_GPa": 0.6, "kinetic_energy_and_motion": "Y 71%, O 21%"}, {"frequency_cm-1": 149, "symmetry": "Au", "allowed_in": "infrared", "gruneisen_parameter": 1.8, "slope_cm-1_per_GPa": 2.4, "kinetic_energy_and_motion": "Y 92%"}, {"frequency_cm-1": 152, "symmetry": "Bg", "allowed_in": "Raman", "gruneisen_parameter": 1.1, "slope_cm-1_per_GPa": 1.4, "kinetic_energy_and_motion": "Y 76%, O 22%"}, {"frequency_cm-1": 168, "symmetry": "Bg", "allowed_in": "Raman", "gruneisen_parameter": 0.5, "slope_cm-1_per_GPa": 0.8, "kinetic_energy_and_motion": "O 79%, Si 17%; turns Si₂O₇ groups"}, {"frequency_cm-1": 173, "symmetry": "Ag", "allowed_in": "Raman", "gruneisen_parameter": 1.05, "slope_cm-1_per_GPa": 1.6, "kinetic_energy_and_motion": "Y 49%, O 32%, Si 19%"}, {"frequency_cm-1": 181, "symmetry": "Bu", "allowed_in": "infrared", "gruneisen_parameter": 0.43, "slope_cm-1_per_GPa": 0.7, "kinetic_energy_and_motion": "O 86%; turns Si₂O₇ groups"}, {"frequency_cm-1": 186, "symmetry": "Bg", "allowed_in": "Raman", "gruneisen_parameter": 1.38, "slope_cm-1_per_GPa": 2.2, "kinetic_energy_and_motion": "O 60%, Si 21%, Y 19%"}, {"frequency_cm-1": 193, "symmetry": "Ag", "allowed_in": "Raman", "gruneisen_parameter": 1.19, "slope_cm-1_per_GPa": 2.0, "kinetic_energy_and_motion": "Y 66%, O 21%"}, {"frequency_cm-1": 196, "symmetry": "Au", "allowed_in": "infrared", "gruneisen_parameter": 1.43, "slope_cm-1_per_GPa": 2.4, "kinetic_energy_and_motion": "O 62%, Y 22%, Si 16%; turns Si₂O₇ groups"}, {"frequency_cm-1": 199, "symmetry": "Au", "allowed_in": "infrared", "gruneisen_parameter": 0.18, "slope_cm-1_per_GPa": 0.3, "kinetic_energy_and_motion": "O 73%, Y 22%"}, {"frequency_cm-1": 203, "symmetry": "Ag", "allowed_in": "Raman", "gruneisen_parameter": 0.31, "slope_cm-1_per_GPa": 0.6, "kinetic_energy_and_motion": "O 67%, Si 17%, Y 16%"}, {"frequency_cm-1": 205, "symmetry": "Bg", "allowed_in": "Raman", "gruneisen_parameter": 1.34, "slope_cm-1_per_GPa": 2.4, "kinetic_energy_and_motion": "Y 91%"}, {"frequency_cm-1": 206, "symmetry": "Bu", "allowed_in": "infrared", "gruneisen_parameter": 0.52, "slope_cm-1_per_GPa": 0.9, "kinetic_energy_and_motion": "Y 42%, O 41%, Si 17%"}, {"frequency_cm-1": 231, "symmetry": "Ag", "allowed_in": "Raman", "gruneisen_parameter": 1.12, "slope_cm-1_per_GPa": 2.3, "kinetic_energy_and_motion": "O 71%, Y 18%"}, {"frequency_cm-1": 232, "symmetry": "Bu", "allowed_in": "infrared", "gruneisen_parameter": 0.69, "slope_cm-1_per_GPa": 1.4, "kinetic_energy_and_motion": "O 86%; bends Si₂O₇ groups"}, {"frequency_cm-1": 235, "symmetry": "Bg", "allowed_in": "Raman", "gruneisen_parameter": 2.76, "slope_cm-1_per_GPa": 5.7, "kinetic_energy_and_motion": "O 94%; bends Si₂O₇ groups"}, {"frequency_cm-1": 242, "symmetry": "Au", "allowed_in": "infrared", "gruneisen_parameter": 2.69, "slope_cm-1_per_GPa": 5.7, "kinetic_energy_and_motion": "O 93%; bends Si₂O₇ groups"}, {"frequency_cm-1": 248, "symmetry": "Bu", "allowed_in": "infrared", "gruneisen_parameter": 1.79, "slope_cm-1_per_GPa": 3.9, "kinetic_energy_and_motion": "Y 73%, O 24%"}, {"frequency_cm-1": 257, "symmetry": "Ag", "allowed_in": "Raman", "gruneisen_parameter": 1.05, "slope_cm-1_per_GPa": 2.4, "kinetic_energy_and_motion": "O 53%, Y 29%, Si 17%"}, {"frequency_cm-1": 270, "symmetry": "Bu", "allowed_in": "infrared", "gruneisen_parameter": 1.1, "slope_cm-1_per_GPa": 2.6, "kinetic_energy_and_motion": "Y 60%, O 36%"}, {"frequency_cm-1": 274, "symmetry": "Ag", "allowed_in": "Raman", "gruneisen_parameter": 0.76, "slope_cm-1_per_GPa": 1.8, "kinetic_energy_and_motion": "O 62%, Y 26%"}, {"frequency_cm-1": 278, "symmetry": "Au", "allowed_in": "infrared", "gruneisen_parameter": 1.72, "slope_cm-1_per_GPa": 4.2, "kinetic_energy_and_motion": "O 96%; bends Si₂O₇ groups"}, {"frequency_cm-1": 284, "symmetry": "Au", "allowed_in": "infrared", "gruneisen_parameter": 2.41, "slope_cm-1_per_GPa": 6.0, "kinetic_energy_and_motion": "O 67%, Y 26%; stretches Y–O"}, {"frequency_cm-1": 289, "symmetry": "Bg", "allowed_in": "Raman", "gruneisen_parameter": 2.62, "slope_cm-1_per_GPa": 6.6, "kinetic_energy_and_motion": "O 84%; bends Si₂O₇ groups"}, {"frequency_cm-1": 324, "symmetry": "Bu", "allowed_in": "infrared", "gruneisen_parameter": 0.39, "slope_cm-1_per_GPa": 1.1, "kinetic_energy_and_motion": "O 85%; bends Si₂O₇ groups"}, {"frequency_cm-1": 337, "symmetry": "Ag", "allowed_in": "Raman", "gruneisen_parameter": 0.49, "slope_cm-1_per_GPa": 1.5, "kinetic_energy_and_motion": "O 79%; bends Si₂O₇ groups"}, {"frequency_cm-1": 364, "symmetry": "Bu", "allowed_in": "infrared", "gruneisen_parameter": 0.33, "slope_cm-1_per_GPa": 1.0, "kinetic_energy_and_motion": "O 81%; bends Si₂O₇ groups"}, {"frequency_cm-1": 368, "symmetry": "Ag", "allowed_in": "Raman", "gruneisen_parameter": 1.33, "slope_cm-1_per_GPa": 4.3, "kinetic_energy_and_motion": "O 80%, Si 17%; bends Si₂O₇ groups"}, {"frequency_cm-1": 370, "symmetry": "Bg", "allowed_in": "Raman", "gruneisen_parameter": 1.48, "slope_cm-1_per_GPa": 4.8, "kinetic_energy_and_motion": "O 83%, Si 16%; turns Si₂O₇ groups"}, {"frequency_cm-1": 389, "symmetry": "Ag", "allowed_in": "Raman", "gruneisen_parameter": 0.4, "slope_cm-1_per_GPa": 1.4, "kinetic_energy_and_motion": "O 96%; bends Si₂O₇ groups"}, {"frequency_cm-1": 392, "symmetry": "Au", "allowed_in": "infrared", "gruneisen_parameter": 1.5, "slope_cm-1_per_GPa": 5.1, "kinetic_energy_and_motion": "O 85%; bends Si₂O₇ groups"}, {"frequency_cm-1": 394, "symmetry": "Bg", "allowed_in": "Raman", "gruneisen_parameter": 1.65, "slope_cm-1_per_GPa": 5.7, "kinetic_energy_and_motion": "O 94%; bends Si₂O₇ groups"}, {"frequency_cm-1": 421, "symmetry": "Bu", "allowed_in": "infrared", "gruneisen_parameter": 0.06, "slope_cm-1_per_GPa": 0.2, "kinetic_energy_and_motion": "O 74%, Si 26%; bends Si₂O₇ groups"}, {"frequency_cm-1": 429, "symmetry": "Ag", "allowed_in": "Raman", "gruneisen_parameter": 0.03, "slope_cm-1_per_GPa": 0.1, "kinetic_energy_and_motion": "O 70%, Si 27%; bends Si₂O₇ groups"}, {"frequency_cm-1": 431, "symmetry": "Au", "allowed_in": "infrared", "gruneisen_parameter": 1.3, "slope_cm-1_per_GPa": 4.9, "kinetic_energy_and_motion": "O 93%; bends Si₂O₇ groups"}, {"frequency_cm-1": 437, "symmetry": "Bu", "allowed_in": "infrared", "gruneisen_parameter": 0.72, "slope_cm-1_per_GPa": 2.7, "kinetic_energy_and_motion": "O 79%, Si 20%; bends Si₂O₇ groups"}, {"frequency_cm-1": 448, "symmetry": "Bg", "allowed_in": "Raman", "gruneisen_parameter": 1.39, "slope_cm-1_per_GPa": 5.4, "kinetic_energy_and_motion": "O 98%; bends Si₂O₇ groups"}, {"frequency_cm-1": 474, "symmetry": "Bu", "allowed_in": "infrared", "gruneisen_parameter": 0.19, "slope_cm-1_per_GPa": 0.8, "kinetic_energy_and_motion": "O 57%, Si 43%; bends Si₂O₇ groups"}, {"frequency_cm-1": 491, "symmetry": "Ag", "allowed_in": "Raman", "gruneisen_parameter": 0.35, "slope_cm-1_per_GPa": 1.5, "kinetic_energy_and_motion": "O 61%, Si 36%; bends Si₂O₇ groups"}, {"frequency_cm-1": 510, "symmetry": "Bu", "allowed_in": "infrared", "gruneisen_parameter": 0.15, "slope_cm-1_per_GPa": 0.7, "kinetic_energy_and_motion": "O 67%, Si 32%; bends Si₂O₇ groups"}, {"frequency_cm-1": 511, "symmetry": "Ag", "allowed_in": "Raman", "gruneisen_parameter": 0.14, "slope_cm-1_per_GPa": 0.6, "kinetic_energy_and_motion": "O 72%, Si 27%; bends Si₂O₇ groups"}, {"frequency_cm-1": 524, "symmetry": "Au", "allowed_in": "infrared", "gruneisen_parameter": 0.91, "slope_cm-1_per_GPa": 4.2, "kinetic_energy_and_motion": "O 77%, Si 22%; bends Si₂O₇ groups"}, {"frequency_cm-1": 535, "symmetry": "Bg", "allowed_in": "Raman", "gruneisen_parameter": 0.56, "slope_cm-1_per_GPa": 2.6, "kinetic_energy_and_motion": "O 67%, Si 28%; bends Si₂O₇ groups"}, {"frequency_cm-1": 576, "symmetry": "Au", "allowed_in": "infrared", "gruneisen_parameter": 0.54, "slope_cm-1_per_GPa": 2.7, "kinetic_energy_and_motion": "O 75%, Si 24%; bends Si₂O₇ groups"}, {"frequency_cm-1": 593, "symmetry": "Bg", "allowed_in": "Raman", "gruneisen_parameter": 0.7, "slope_cm-1_per_GPa": 3.6, "kinetic_energy_and_motion": "O 88%; bends Si₂O₇ groups"}, {"frequency_cm-1": 635, "symmetry": "Ag", "allowed_in": "Raman", "gruneisen_parameter": 0.32, "slope_cm-1_per_GPa": 1.8, "kinetic_energy_and_motion": "Si 64%, O 35%; stretches Si–O symmetrically"}, {"frequency_cm-1": 638, "symmetry": "Bu", "allowed_in": "infrared", "gruneisen_parameter": 0.34, "slope_cm-1_per_GPa": 1.9, "kinetic_energy_and_motion": "Si 55%, O 45%; stretches Si–O symmetrically"}, {"frequency_cm-1": 845, "symmetry": "Bu", "allowed_in": "infrared", "gruneisen_parameter": 0.56, "slope_cm-1_per_GPa": 4.2, "kinetic_energy_and_motion": "O 87%; stretches Si–O"}, {"frequency_cm-1": 854, "symmetry": "Ag", "allowed_in": "Raman", "gruneisen_parameter": 0.55, "slope_cm-1_per_GPa": 4.1, "kinetic_energy_and_motion": "O 87%; stretches Si–O"}, {"frequency_cm-1": 915, "symmetry": "Ag", "allowed_in": "Raman", "gruneisen_parameter": 0.45, "slope_cm-1_per_GPa": 3.6, "kinetic_energy_and_motion": "O 87%; stretches Si–O symmetrically"}, {"frequency_cm-1": 917, "symmetry": "Bu", "allowed_in": "infrared", "gruneisen_parameter": 0.51, "slope_cm-1_per_GPa": 4.1, "kinetic_energy_and_motion": "O 82%, Si 17%; stretches Si–O symmetrically"}, {"frequency_cm-1": 956, "symmetry": "Au", "allowed_in": "infrared", "gruneisen_parameter": 0.59, "slope_cm-1_per_GPa": 5.0, "kinetic_energy_and_motion": "O 60%, Si 40%; stretches Si–O antisymmetrically"}, {"frequency_cm-1": 961, "symmetry": "Au", "allowed_in": "infrared", "gruneisen_parameter": 0.6, "slope_cm-1_per_GPa": 5.1, "kinetic_energy_and_motion": "O 57%, Si 43%; stretches Si–O antisymmetrically"}, {"frequency_cm-1": 964, "symmetry": "Ag", "allowed_in": "Raman", "gruneisen_parameter": 0.52, "slope_cm-1_per_GPa": 4.4, "kinetic_energy_and_motion": "O 60%, Si 40%; stretches Si–O antisymmetrically"}, {"frequency_cm-1": 965, "symmetry": "Bu", "allowed_in": "infrared", "gruneisen_parameter": 0.52, "slope_cm-1_per_GPa": 4.4, "kinetic_energy_and_motion": "O 61%, Si 39%; stretches Si–O antisymmetrically"}, {"frequency_cm-1": 981, "symmetry": "Bg", "allowed_in": "Raman", "gruneisen_parameter": 0.56, "slope_cm-1_per_GPa": 4.8, "kinetic_energy_and_motion": "O 59%, Si 41%; stretches Si–O antisymmetrically"}, {"frequency_cm-1": 986, "symmetry": "Ag", "allowed_in": "Raman", "gruneisen_parameter": 0.59, "slope_cm-1_per_GPa": 5.1, "kinetic_energy_and_motion": "O 63%, Si 37%; stretches Si–O antisymmetrically"}, {"frequency_cm-1": 986, "symmetry": "Bu", "allowed_in": "infrared", "gruneisen_parameter": 0.58, "slope_cm-1_per_GPa": 5.0, "kinetic_energy_and_motion": "O 72%, Si 28%; stretches Si–O antisymmetrically"}, {"frequency_cm-1": 1017, "symmetry": "Ag", "allowed_in": "Raman", "gruneisen_parameter": 0.56, "slope_cm-1_per_GPa": 5.0, "kinetic_energy_and_motion": "O 82%, Si 18%; stretches Si–O antisymmetrically"}, {"frequency_cm-1": 1028, "symmetry": "Bu", "allowed_in": "infrared", "gruneisen_parameter": 0.58, "slope_cm-1_per_GPa": 5.2, "kinetic_energy_and_motion": "O 73%, Si 27%; stretches Si–O antisymmetrically"}, {"frequency_cm-1": 1051, "symmetry": "Bg", "allowed_in": "Raman", "gruneisen_parameter": 0.53, "slope_cm-1_per_GPa": 4.9, "kinetic_energy_and_motion": "O 57%, Si 43%; stretches Si–O antisymmetrically"}], "bulk_modulus_GPa": 114, "percent_change_of_axes_for_1_percent_of_volume": {"a": 0.38, "b": 0.26, "c": 0.31}}, "measured": ["Measured on Y2Si2O7 (γ, P21/c): bulk modulus 112 GPa (ceramic)."], "ground_state": {"method": "r²SCAN", "program": "dft", "energy_above_hull_meV_per_atom": 6, "magnetic_order": "none"}, "notes_on_the_results": {"notes": ["A separate calculation of its harmonic spectrum, by frozen waves, found no imaginary mode at its own wavevectors.", "The remaining notes are on the crystal's structure and ground state.", "The crystal lies 6 meV per atom above another structure of this formula, a measured one (COD 2013549) in space group C2/m."]}, "run_times": {"this_property": ["r²SCAN relaxation in a fixed cell, 7 runs (22 atoms, 144 k-points): from 13 s (4 steps) to 23 s (5 steps) on 16 vCPUs (AMD EPYC), summing to 2.1 min.", "r²SCAN DFPT Γ-point phonons with their ground state, 3 runs (22 atoms, 36 k-points): 30 to 34 s each on 16 vCPUs (AMD EPYC), summing to 98 s.", "Together these used 59 vCPU-minutes."]}}